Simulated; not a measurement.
{"formula": "BaMnH9", "space_group": "P6_3/mmc", "property": "relaxed structure and formation energy", "method": {"name": "r²SCAN", "program": "dft", "known_error": "On compounds other than oxides and halides in our tests, it missed measured formation enthalpies by 0.06 eV per atom and volumes by 1.6% on average. Its competing phases and elements may have used any of our builds. Put on one zero, their energies agreed within 0.13 meV per atom in nine of ten, but about one magnetic run in fifty ended in another state."}, "notes": ["A learned potential took the relaxation's first steps, and DFT finished it. No distortion of lower symmetry was looked for, except any that an order of spins or orbitals brings, so the crystal may be unstable against one.", "The hull is built from a list of measured and predicted phases of these elements, in the same method. Most of those were relaxed by a learned potential and then loosely by DFT, which in a few left the potential's cell as it was.", "In our tests the cohesive energies of 22 transition metals missed by 0.4 eV per atom on average, and a compound carries its elements' errors in proportion.", "The formation energy leaves out zero-point energy, which matters with so much hydrogen.", "A label such as H1 counts that element's sites, in the structure's order.", "The formation energy is relative to bcc Ba, antiferromagnetic δ-Mn (lower in r²SCAN than its usual form) and H₂ molecules.", "Our list of phases has no other structure of this formula, so none was compared.", "The gap in r²SCAN is typically 20 to 30% too narrow, by our tests."], "values": {"formation_energy_eV_per_atom": -0.199, "energy_above_hull_meV_per_atom": 25, "cohesive_energy_eV_per_atom": 2.59, "band_gap_eV": 3.46, "gap_is_direct": false, "least_direct_gap_eV": 3.68, "density_g_per_cm3": 3.27, "volume_Å3_per_atom": 9.29, "magnetic_order": "none", "dimensions_of_bonding": 3, "is_polar": false, "nearest_neighbours_Å": {"Mn–H": 1.5, "Ba–H": 2.72}, "neighbours": {"Ba": "18 H (6 at 2.72 and 12 at 2.84 Å)", "Mn": "9 H (3 at 1.50 and 6 at 1.54 Å) [MnH₉ tricapped trigonal prism]", "H1": "1 Mn at 1.50 Å and 2 Ba at 2.72 Å", "H2": "1 Mn at 1.54 Å and 2 Ba at 2.84 Å"}, "shortest_distances_of_other_pairs_Å": {"Ba–Mn": 3.73}, "lowest_mixture_of_other_formulas": [{"formula": "H2", "share_of_atoms": 0.455}, {"formula": "BaMn2H6", "space_group": "P6/mmm", "share_of_atoms": 0.409, "formation_energy_eV_per_atom": -0.335, "structure_is_by_analogy": true}, {"formula": "BaH2", "space_group": "Pnma", "share_of_atoms": 0.136, "formation_energy_eV_per_atom": -0.637, "structure_is_from": "the Materials Project"}], "energy_above_that_mixture_meV_per_atom": 25}, "structure": {"cell": {"a": 5.026, "c": 9.345}, "sites": [["Ba", "2a", 0, 0, 0], ["Mn", "2c", "1/3", "2/3", 0.25], ["H", "6h", 0.1605, 0.321, 0.25], ["H", "12k", 0.4614, 0.9228, 0.1362]], "relaxed_in": "r²SCAN", "before_relaxation": {"source": "a guess, made by putting other elements into another crystal's structure, and relaxing or resizing it with learned potentials", "space_group": "P6_3/mmc", "cell": {"a": 5.11, "c": 9.473}, "sites": [["Ba", "2a", 0, 0, 0], ["Mn", "2c", "1/3", "2/3", 0.25], ["H", "6h", 0.1621, 0.3242, 0.25], ["H", "12k", 0.4606, 0.9212, 0.1368]]}}, "notes_on_the_results": {"notes": ["Through its 18 H, Ba shares faces with 2 Ba and 6 Mn, and edges with 6 Ba. Through its 9 H, Mn shares faces with 6 Ba.", "The relaxed crystal is itself among the listed phases, one built by analogy with a form of BaReH₉.", "No moments survive from a start with parallel spins.", "The band gap is indirect, from a point near k = (0.42, 0, 0) to Γ. The least direct gap lies at a point near k = (0.21, 0, 0). Here k is in the reciprocal axes of the conventional cell."]}, "run_times": {"relaxation_and_ground_state": ["The learned potential PET-OMat, first guess at the structure, which DFT may not use (22 atoms): 7 s on 4 vCPUs (Intel Xeon).", "r²SCAN single point, 2 runs (22 atoms): 11 s (75 k-points, spin-polarised) and 17 s (256 k-points) on 4 vCPUs (Intel Xeon).", "r²SCAN relaxation (22 atoms, 75 k-points, 5 steps): 13 s on 4 vCPUs (Intel Xeon).", "r²SCAN single point with band energies (22 atoms, 75 k-points, bands at 48 k-points): 4 s on 16 vCPUs (AMD EPYC).", "r²SCAN single point with band energies (22 atoms, 75 k-points, bands at 31 k-points): 10 s on 4 vCPUs (Intel Xeon).", "Together these used 4.9 vCPU-minutes."]}}